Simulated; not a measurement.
{"formula": "Ni2RhSe6", "space_group": "C2/m", "property": "electric field gradients and quadrupole couplings", "method": {"name": "r²SCAN+rVV10", "program": "our DFT code", "known_error": "In our tests on 74 crystals, 83 quadrupole couplings of various elements lay typically 10% from the measured ones, and within 25% four times in five, though small ones can be far off."}, "notes": ["The gradients are for atoms at rest. Vzz is the tensor's principal value of largest size. A coupling is the size of eQVzz/h, for the isotope's tabulated quadrupole moment Q (Stone, IAEA, INDC(NDS)-0833, 2021). A site's number counts its element's sites in the structure's order.", "The gradient at Ni is less sure than the known error says. In our repeats of gradients over 0.3 × 10²¹ V/m² that passed our other checks, our DFT code's and VASP's sizes differed by over a quarter at 17 of 48 sites of Ni and 12 of 44 of Ir, against 4% of all others."], "caution": "Some of these results are doubtful; see the notes after them.", "structure": {"cell": {"a": 11.784, "b": 3.591, "c": 7.928, "beta": 96.35}, "sites": [["Ni", "4i", 0.3302, 0, 0.6658], ["Rh", "2a", 0, 0, 0], ["Se", "4i", 0.1424, 0, 0.5222], ["Se", "4i", 0.1971, 0, 0.1426], ["Se", "4i", 0.4758, 0, 0.206]], "relaxed_in": "r²SCAN+rVV10", "starting_structure": "a calculated one from the Alexandria database"}, "values": {"sites": {"Ni": {"Vzz_1e21_V_per_m2": 1.06, "asymmetry": 0.27, "Vzz_axis": "at 43° to its shortest bond (to Se)", "isotope": "61Ni", "quadrupole_coupling_size_MHz": 4.17, "highest_NQR_line_MHz": 2.11}, "Rh": {"Vzz_1e21_V_per_m2": 3.82, "asymmetry": 0.16}, "Se1": {"Vzz_1e21_V_per_m2": 7.57, "asymmetry": 0.23}, "Se2": {"Vzz_1e21_V_per_m2": 8.91, "asymmetry": 0.96}, "Se3": {"Vzz_1e21_V_per_m2": 9.74, "asymmetry": 0.07}}}, "ground_state": {"method": "r²SCAN+rVV10", "program": "our DFT code", "energy_above_hull_meV_per_atom": 16, "magnetic_order": "none"}, "notes_on_the_results": {"notes": ["By Löwdin's projections, Ni's d orbitals hold 8.68 electrons, and dxy + dx²−y² − (dxz + dyz)/2 − dz² is −0.02, with z along the axis of Vzz. These counts move charge from anions to cations, so they compare only between sites with like neighbours, and to about 0.03 electron. A positive imbalance makes Vzz more positive, but uneven p orbitals, which aren't counted, often outweigh it.", "At Rh, Se1, Se2 and Se3, a coarser mesh of k-points may change the gradient by up to a quarter, or by 0.04 × 10²¹ V/m² where it is small.", "Where the asymmetry is near 1, Vzz's sign and axis say little."]}, "run_times": {"this_property": ["Our DFT code, r²SCAN+rVV10 single point with electric field gradients, 2 runs (9 atoms): 23 s (1,152 k-points) and 47 s (2,592 k-points) on 16 vCPUs (AMD EPYC).", "Our DFT code, r²SCAN+rVV10 single point (9 atoms, 600 k-points): 22 s on 16 vCPUs (AMD EPYC).", "Together these used 25 vCPU-minutes."]}}